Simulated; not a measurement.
{"formula": "CaY4Rh5", "space_group": "P4/mmm", "property": "electric field gradients and quadrupole couplings", "method": {"name": "r²SCAN", "program": "dft", "known_error": "In our tests on 74 crystals, 83 quadrupole couplings of various elements lay typically 10% from the measured ones, and within 25% four times in five, though small ones can be far off."}, "notes": ["The gradients are for atoms at rest. Vzz is the tensor's principal value of largest size. A coupling is the size of eQVzz/h, for the isotope's tabulated quadrupole moment Q (Stone, IAEA, INDC(NDS)-0833, 2021). A site's number counts its element's sites in the structure's order."], "caution": "Some of these results are doubtful; see the notes after them.", "values": {"sites": {"Ca": {"Vzz_1e21_V_per_m2": -0.32, "asymmetry": 0.0, "Vzz_axis": "along c (towards a neighbouring Y)", "isotope": "43Ca", "quadrupole_coupling_size_MHz": 0.315, "highest_NQR_line_MHz": 0.067}, "Y1": {"Vzz_1e21_V_per_m2": 1.0, "asymmetry": 0.0}, "Y2": {"Vzz_1e21_V_per_m2": null}, "Rh1": {"Vzz_1e21_V_per_m2": -0.49, "asymmetry": 0.0}, "Rh2": {"Vzz_1e21_V_per_m2": null}, "Rh3": {"Vzz_1e21_V_per_m2": -0.44, "asymmetry": 0.0}}}, "structure": {"cell": {"a": 3.415, "c": 17.083}, "sites": [["Ca", "1a", 0, 0, 0], ["Y", "2g", 0, 0, 0.199], ["Y", "2g", 0, 0, 0.3997], ["Rh", "1d", 0.5, 0.5, 0.5], ["Rh", "2h", 0.5, 0.5, 0.108], ["Rh", "2h", 0.5, 0.5, 0.3017]], "relaxed_in": "r²SCAN", "starting_structure": "a calculated one from the Alexandria database"}, "ground_state": {"method": "r²SCAN", "program": "dft", "energy_above_hull_meV_per_atom": 3, "magnetic_order": "none"}, "notes_on_the_results": {"notes": ["In 10²¹ V/m², Vzz comes out as +0.11 (asymmetry 0.00) at Y2 and −0.1 (asymmetry 0.00) at Rh2. That isn't given as a value, since it changes much with the k-points.", "At Ca, a coarser mesh of k-points changes the gradient by 13%.", "At Y1, Rh1 and Rh3, a coarser mesh of k-points may change the gradient by up to a quarter, or by 0.04 × 10²¹ V/m² where it is small."]}, "run_times": {"this_property": ["r²SCAN single point with electric field gradients, 2 runs (10 atoms): 10 s (1,014 k-points) and 16 s (1,944 k-points) on 16 vCPUs (AMD EPYC)."]}}